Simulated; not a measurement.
{"formula": "La6Sn2N", "space_group": "Fm-3m", "property": "altermagnetism and spin splitting", "method": {"name": "r²SCAN", "program": "dft", "known_error": "Its classing of a given order agreed with a second analysis for all 137 antiferromagnets in our tests, so it is as sure as the calculated order and structure."}, "notes": ["In the calculated order, spins are opposed in half of the La–La pairs at 3.55 Å and in half at 3.69 Å. The real crystal's pattern can be another.", "The values leave out spin–orbit coupling."], "caution": "The crystal's structure or ground state is in some doubt; see the notes after the results.", "structure": {"cell": {"a": 10.241}, "sites": [["La", "24e", 0.2453, 0, 0], ["Sn", "8c", 0.25, 0.25, 0.25], ["N", "4a", 0, 0, 0]], "relaxed_in": "r²SCAN", "starting_structure": "a calculated one from the Alexandria database"}, "values": {"is_altermagnet": false, "largest_spin_moment_within_a_sphere_μB": 0.07}, "ground_state": {"method": "r²SCAN", "program": "dft", "energy_above_hull_meV_per_atom": 80, "magnetic_order": "antiferromagnetic"}, "notes_on_the_results": {"notes": ["It isn't an altermagnet, since an inversion takes one spin's atoms to the other's, which makes the two spins' bands the same at every k-point. None of the orders that were searched is one.", "The remaining notes are on the crystal's structure and ground state.", "Only some starts reach its moments, and DFT often gives such a metal moments that the real one lacks, so this one's may not be real.", "In its magnetic order, a distortion strains the crystal by up to 0.4% and shifts atoms by up to 0.03 Å, which is averaged out in the structure that is given."]}}